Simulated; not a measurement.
{"series": "The residual resistivity of W (bcc) with Sb on sites of W", "what_changes": "their number", "about": "These values are gathered from the members' own records, and the series may have further members that aren't given here. A pair of members is compared in the methods that have both. The methods disagree on it if two put it in opposite orders, each by more than any stated margin, and it's otherwise too close to tell if one is within that margin. Signs are counted likewise. A percentage is null where the mean size is within the margin. Agreement between methods doesn't show that they're right.", "quantities": [{"quantity": "the residual resistivity, in µΩ·cm", "methods_and_checks": ["The Kubo–Greenwood formula on plane-wave DFT in VASP, with our own extrapolation from an added scattering rate η to none, in three random supercells of about 200 sites, with their atoms at rest after relaxations by a learned potential and then PBEsol. The cells' scatter leaves a value unsure by several per cent or more, in all the methods alike, so close members' order is unsure. We didn't calculate whether a crystal would hold so much disorder. We compared about 680 of our results with about 3 defects for each 100 sites, in PBEsol, with the dilute limit by another method and program, which they needn't match exactly. In hosts with ample carriers, about 530 defects with no spin gave a median of 0.99 times that limit, with four fifths between 0.78 and 1.22 times, and all between 0.3 and 2.5. Another 70 weak scatterers, whose limit is under 5 µΩ·cm, gave 0.8 to 2.3 times, and 34 that were run with spin 0.2 to 1.9. In semimetals and other hosts with few carriers, 46 gave 0.1 to 3.3 times. That leaves out the cases that we call unresolved and ten whose guests lay in another place, and no larger amount was compared. The functionals share these errors, so their spread is no bound on them. This method narrowly passed its lab check on crystals. r²SCAN (or PBEsol, for three with moments) was off by a factor of 1.32 on average, where our limit for passing is 1.35, against the measured residual resistivities of 21 crystals with 2 to 26% of vacancies or solutes. It gave 0.6 to 1.3 times the measured value, but 3.5 times for one nitride whose perfect crystal is unstable. It put in the right order all ten pairs that differ only in amount, and whose measured values differ by over 20%. None had interstitials or exchanged atoms, and none was of NiAl, TiN, Ru, Mo, Rh or Ir."], "members": [{"member": "3.0 for each 100 of all its sites", "note": "Spin–orbit coupling, which these values lack, raised the resistivity of a lone defect of their sort by 51% in our other runs.", "r²SCAN": 28.1, "PBEsol": 26.3, "LDA": 25.1}, {"member": "12.0 for each 100 of all its sites", "note": "Spin–orbit coupling, which these values lack, raised the resistivity of a lone defect of their sort by 51% in our other runs.", "r²SCAN": 118.0, "PBEsol": 113.0, "LDA": 112.0}], "agreement": {"margin": 2.0, "all methods": {"on_each_member's_sign": {"agree": 2, "disagree": 0}, "on_each_pair's_order": {"agree": 1, "disagree": 0}}, "PBEsol against r²SCAN": {"on_each_member's_sign": {"agree": 2, "disagree": 0}, "on_each_pair's_order": {"agree": 1, "disagree": 0}, "mean_difference": -3.4, "mean_absolute_difference_as_percent_of_the_mean_size": 4.7, "mean_absolute_difference_in_changes_between_members_as_percent_of_their_mean_size": 3.6}, "LDA against r²SCAN": {"on_each_member's_sign": {"agree": 2, "disagree": 0}, "on_each_pair's_order": {"agree": 1, "disagree": 0}, "mean_difference": -4.5, "mean_absolute_difference_as_percent_of_the_mean_size": 6.2, "mean_absolute_difference_in_changes_between_members_as_percent_of_their_mean_size": 3.3}}}]}